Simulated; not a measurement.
{"formula": "PdAu2Zn2", "space_group": "R-3m", "property": "electron–phonon coupling and superconductivity", "method": {"name": "Harmonic phonons and their coupling to the electrons by linear response in PBEsol, with spin–orbit coupling, and then the isotropic Eliashberg equations, with an assumed μ* of 0.13, the conventional value (arXiv:cond-mat/9604124), which we take at the phonons' root mean square energy", "program": "dft", "known_error": "In our tests on 11 heavy superconductors it gave 0.4 to 3.4 times the measured transition temperatures, and typically 0.8 times."}, "notes": ["The mesh of phonons stands for a supercell 13 Å wide. The electrons' smearing of 0.4 eV, with which the phonons were calculated, can hide a weak charge-density wave. For the sums over the Fermi surface, the phonons and their coupling were interpolated onto a much denser mesh.", "A transition temperature of zero means that none was found down to 0.1 K.", "It's in PBEsol since we don't run r²SCAN's linear response with spin–orbit coupling."], "caution": "Some of these results are doubtful; see the notes after them.", "values": {"electron_phonon_coupling_lambda": 0.28, "lambda_by_the_element_that_moves": {"Pd": 0.05, "Au": 0.16, "Zn": 0.07}, "three_lowest_branches_share_of_lambda_percent": 55, "most_strongly_coupled_share_of_the_zone_that_gives_half_of_lambda_percent": 39, "superconducting_temperature_K": 0.0, "superconducting_temperature_at_other_mu_star_K": {"0.10": 0, "0.16": 0}, "superconducting_temperature_anisotropic_K": 0.0, "sommerfeld_coefficient_with_phonon_enhancement_mJ_per_K2_per_mol_of_formula_units": 3.1, "states_of_both_spins_at_fermi_level_per_eV_per_atom": 0.21, "plasma_energy_eV": 6.6, "root_mean_square_fermi_speed_1e6_m_per_s": 1.1, "coupling_weighted_logarithmic_mean_phonon_energy_meV": 7.1, "coupling_weighted_root_mean_square_phonon_energy_meV": 11, "lambda_times_mean_square_phonon_energy_meV2": 35, "phonon_energy_below_which_half_of_lambda_lies_meV": 7.0, "highest_phonon_energy_meV": 26}, "structure": {"cell": {"a": 4.317, "c": 14.356}, "sites": [["Pd", "3a", 0, 0, 0], ["Au", "6c", 0, 0, 0.2126], ["Zn", "6c", 0, 0, 0.3977]], "relaxed_in": "r²SCAN", "starting_structure": "a calculated one from the Alexandria database"}, "ground_state": {"method": "r²SCAN", "program": "dft", "energy_above_hull_meV_per_atom": 17, "magnetic_order": "none"}, "notes_on_the_results": {"notes": ["The values aren't for the structure given, but for the one to which it relaxes again in PBEsol without spin–orbit coupling, where its volume is 2.2% smaller.", "With an eighth of the points on the mesh for the Fermi surface, λ comes out within 1%. The full mesh's density of states is within 3% of the converged one. The phonons' own mesh wasn't refined. The phonons were calculated directly at none of the wavevectors that would double the primitive cell, so an instability there could be missed.", "The remaining notes are on the crystal's structure and ground state.", "Another structure of this formula, one from our own calculations in space group I4/mmm, lies 16 meV per atom below the crystal."]}, "run_times": {"this_property": ["PBEsol single point, 2 runs (5 atoms): 5 s (128 k-points) and 13 s (1,600 k-points) on 4 vCPUs (Intel Xeon).", "PBEsol relaxation (5 atoms, 675 k-points, 6 steps): 14 s on 4 vCPUs (Intel Xeon).", "PBEsol+SOC DFPT electron–phonon coupling with its ground state, Boltzmann resistivity and Eliashberg equations (5 atoms, 675 k-points, 25-point q-mesh, 5,400-point fine k- and q-mesh): 7.2 h on 60 vCPUs (Intel Xeon).", "Together these used 432 vCPU-hours."]}}